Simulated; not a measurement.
{"formula": "Na2SrNpO4", "space_group": "P2/m", "property": "effective masses", "method": {"name": "r²SCAN without spin–orbit coupling or phonons, as the bare bands' conductivity masses, averaged over each edge's carriers at 300 K", "program": "The DFT code and BoltzTraP2 26.3.1"}, "notes": ["A carrier's mass is the harmonic mean over directions.", "The distance to the next band is the least at one k-point, among the states within 0.1 eV of the edge.", "A density-of-states mass is that of one band with both spins which would hold as many carriers.", "The moments are held in their order, which a real crystal may have lost at 300 K. Another order, even of nearly the same energy, can halve or double a heavy mass.", "Values are capped at 50 mₑ. A heavier mass is only rough, and the interpolation's noise can make it far too light.", "In reality an actinide's 5f bands are much changed by spin–orbit coupling and by correlation, which are left out, so the figures for any edge that is made of them are only a rough guide.", "Coordinates of k are in the reciprocal axes of the conventional cell.", "The remaining notes are on the crystal's structure and ground state.", "A partly filled 5f shell has several states in r²SCAN, and a calculation can end in one that is up to 0.1 eV per atom above the lowest, with another gap and another ranking of the magnetic orders.", "The ground state's moments on neptunium are the spins alone, without the orbital moments that spin–orbit coupling brings. The real moments on neptunium, and their order, may be quite different, or they may vanish.", "r²SCAN puts the filled 5f levels of neptunium too high and the empty ones too low, so the real gap may be much wider than r²SCAN's, as it was by 1.5 to 2 eV in our tests of three dioxides.", "r²SCAN can choose the wrong magnetic order, or give one to a crystal that really has none."], "caution": "Some of these results are doubtful; see the notes after them.", "structure": {"cell": {"a": 5.899, "b": 3.542, "c": 6.205, "beta": 110.96}, "sites": [["Na", "1a", 0, 0, 0], ["Na", "1f", 0, 0.5, 0.5], ["Sr", "1e", 0.5, 0.5, 0], ["Np", "1g", 0.5, 0, 0.5], ["O", "2m", 0.286, 0, 0.7221], ["O", "2n", 0.2775, 0.5, 0.2771]], "relaxed_in": "r²SCAN", "starting_structure": "a calculated one from the Alexandria database"}, "values": {"electron_mass_mₑ": 3.4, "electron_masses_by_direction_mₑ": {"along b": 2.5, "at 3° from c": 2.9, "at 3° from the normal to the bc plane": 7.5}, "electron_density_of_states_mass_mₑ": 2.3, "effective_density_of_conduction_states_at_300_K_per_cm3": 8.7e+19, "conduction_bottom_at": "zone-boundary point k = (0.5, 0, −0.5)", "distance_to_the_next_conduction_band_of_its_spin_eV": 0.14, "distance_to_the_conduction_bottom_of_the_other_spin_eV": 0.34, "hole_mass_mₑ": 6.5, "hole_masses_by_direction_mₑ": {"along b": 2.5, "along c": 17, "normal to the bc plane": "over 50"}, "hole_density_of_states_mass_mₑ": 6.4, "effective_density_of_valence_states_at_300_K_per_cm3": 4e+20, "valence_top_at": "zone-boundary point k = (0.5, 0, 0)", "distance_to_the_next_valence_band_of_its_spin_eV": 0.09, "distance_to_the_valence_top_of_the_other_spin_eV": 2.27}, "ground_state": {"method": "r²SCAN", "program": "dft", "energy_above_hull_meV_per_atom": null, "magnetic_order": "ferromagnetic", "kind_of_order_is_decided_in_this_method": false}, "notes_on_the_results": {"notes": ["Holes, whose edge lies at the zone-boundary point k = (0.5, 0, 0): 2.49 mₑ along b, 16.8 along c and 420 normal to the bc plane, with a harmonic mean of 6.48. Their density-of-states mass, that of one band with both spins which would hold as many carriers as all their valleys do, is 6.37 mₑ. At the edge's own wavevector, the next band of its spin lies 0.20 eV lower. Among the states within 0.1 eV of the edge, that vertical distance falls to about 0.09 eV. The other spin's edge lies about 2.27 eV lower.", "HSE06 puts the conduction bottom at zone-boundary point k = (0.5, 0.5, 0), so the electrons' masses may differ from these.", "The gap of these bands, 1.16 eV, is well under HSE06's, 3.03, so their edges may be other states than the real ones, or have other shapes.", "The remaining notes are on the crystal's structure and ground state.", "The magnetic order is undecided, since the states that were compared may fill their orbitals differently."], "on_the_method": {"known_error": "We have no test on magnets or on bands as narrow as its electrons' and holes', whose masses depend strongly on the functional, and whose real carriers often hop as small polarons."}}, "run_times": {"this_property": ["r²SCAN single point with band energies, 4 runs (8 atoms, 80 k-points, spin-polarised): from 29 s (bands at 126 k-points) to 37 s (bands at 320 k-points) on 16 vCPUs (Intel Xeon), summing to 2.3 min.", "r²SCAN single point with band energies (8 atoms, 80 k-points, bands at 74 k-points, spin-polarised): 72 s on 4 vCPUs (Intel Xeon).", "BoltzTraP2, band interpolation and Boltzmann transport (8 atoms, 6 bands, 456 irreducible k-points): 8 s on 4 vCPUs (AMD EPYC).", "Together these used 42 vCPU-minutes."]}}